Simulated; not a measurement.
{"formula": "Rb3Pb2USe6", "space_group": "C2/m", "property": "a calculation that gave no result", "of": {"calculation": "a fit to the energies of spin orders", "settings": {"transition": "Néel"}}, "method": {"name": "a fit to the energies of spin orders, for the crystal as relaxed in r²SCAN+rVV10", "program": "The DFT code for the ground state"}, "notes": ["The remaining notes are on the crystal's structure and ground state.", "A partly filled 5f shell has several states in r²SCAN, and a calculation can end in one that is up to 0.1 eV per atom above the lowest, with another gap and another ranking of the magnetic orders.", "The ground state's moments on uranium are the spins alone, without the orbital moments that spin–orbit coupling brings. The real moments on uranium, and their order, may be quite different, or they may vanish.", "r²SCAN puts the filled 5f levels of uranium too high and the empty ones too low, so the real gap may be much wider than r²SCAN's.", "With spin–orbit coupling a gap in r²SCAN+rVV10 is usually too narrow, so it needn't be nearer the real one than the gap without.", "r²SCAN+rVV10 can choose the wrong magnetic order, or give one to a crystal that really has none."], "caution": "The crystal's structure or ground state is in some doubt; see the notes after the results.", "structure": {"cell": {"a": 7.588, "b": 13.09, "c": 8.156, "beta": 107.89}, "sites": [["Rb", "2a", 0, 0, 0], ["Rb", "4g", 0, 0.3223, 0], ["Pb", "4h", 0, 0.1648, 0.5], ["U", "2d", 0, 0.5, 0.5], ["Se", "4i", 0.2664, 0, 0.705], ["Se", "8j", 0.2184, 0.3477, 0.7002]], "relaxed_in": "r²SCAN+rVV10", "starting_structure": "a calculated one from the Alexandria database"}, "ground_state": {"method": "r²SCAN+rVV10", "program": "dft", "energy_above_hull_meV_per_atom": 0, "magnetic_order": "antiferromagnetic"}, "notes_on_the_results": {"notes": ["The script that sets up and analyses its runs stopped with an error, which tells nothing about the crystal or the program.", "The remaining notes are on the crystal's structure and ground state.", "The spins lie 7.6 Å or more apart and hardly couple, so they would be paramagnetic at all but the lowest temperatures.", "The ground state's band edges weren't searched for again with spin–orbit coupling, so its gap with that may be too wide."]}, "run_times": {"this_calculation": ["r²SCAN+rVV10 single point, 10 runs (24 atoms, spin-polarised): from 8 s (12 k-points) to 30 s (18 k-points) on 16 vCPUs, summing to 2.6 min.", "UppASD, classical Heisenberg Monte Carlo temperature scan with the model's ground state, unfinished (2 spins and 4 couplings per cell, supercells of some thousands of spins): 63 s on 16 vCPUs (Intel Xeon).", "Together these used 59 vCPU-minutes."]}}